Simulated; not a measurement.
{"formula": "Sr6MgTe8O22", "space_group": "P1", "property": "relaxed structure and formation energy", "method": {"name": "r²SCAN", "program": "our DFT code", "known_error": "On oxides and halides in our tests, it missed measured formation enthalpies by 0.07 eV per atom and volumes by 1% on average. Its competing phases and elements may have used any of our builds. Put on one zero, their energies agreed within 0.13 meV per atom in nine of ten, but about one magnetic run in fifty ended in another state."}, "notes": ["The values with spin–orbit coupling rest on a further run, with no atom moved. All the others leave it out. In our tests on six compounds, our DFT code and VASP differed by 0.01 eV per atom on average in the coupling's effect on the formation energy.", "The hull is built from a list of measured and predicted phases of these elements, in the same method. Most of those were relaxed by a learned potential and then loosely by DFT, which in a few left the potential's cell as it was.", "A label such as Sr1 counts that element's sites, in the structure's order.", "The relaxed crystal is itself among the listed phases, one from the Materials Project.", "The gap in r²SCAN is typically 20 to 30% too narrow, by our tests."], "structure": {"cell": {"a": 7.789, "b": 9.705, "c": 9.902, "alpha": 102.61, "beta": 99.43, "gamma": 112.24}, "sites": [["Sr", "1a", 0, 0, 0], ["Sr", "1a", 0.0133, 0.5319, 0.4217], ["Sr", "1a", 0.3843, 0.2802, 0.3924], ["Sr", "1a", 0.4253, 0.7353, 0.9306], ["Sr", "1a", 0.5611, 0.1913, 0.0637], ["Sr", "1a", 0.8812, 0.5477, 0.9005], ["Mg", "1a", 0.4214, 0.2685, 0.7472], ["Te", "1a", 0.0769, 0.3099, 0.6656], ["Te", "1a", 0.1437, 0.9415, 0.6284], ["Te", "1a", 0.2201, 0.4259, 0.1094], ["Te", "1a", 0.277, 0.855, 0.2614], ["Te", "1a", 0.6435, 0.6463, 0.6353], ["Te", "1a", 0.6915, 0.0774, 0.7512], ["Te", "1a", 0.7387, 0.667, 0.1997], ["Te", "1a", 0.7977, 0.1085, 0.3129], ["O", "1a", 0.0285, 0.7684, 0.3119], ["O", "1a", 0.1144, 0.5155, 0.7677], ["O", "1a", 0.1321, 0.3453, 0.4877], ["O", "1a", 0.1885, 0.718, 0.0743], ["O", "1a", 0.2387, 0.0176, 0.2143], ["O", "1a", 0.2407, 0.7947, 0.6128], ["O", "1a", 0.2824, 0.5372, 0.3013], ["O", "1a", 0.2759, 0.0727, 0.8209], ["O", "1a", 0.3047, 0.2734, 0.1306], ["O", "1a", 0.3171, 0.0961, 0.5612], ["O", "1a", 0.4446, 0.5431, 0.0561], ["O", "1a", 0.5602, 0.9534, 0.1765], ["O", "1a", 0.5634, 0.4688, 0.702], ["O", "1a", 0.6211, 0.9731, 0.8849], ["O", "1a", 0.6634, 0.2606, 0.8385], ["O", "1a", 0.7006, 0.258, 0.3503], ["O", "1a", 0.7083, 0.5574, 0.479], ["O", "1a", 0.7694, 0.4842, 0.1357], ["O", "1a", 0.7808, 0.7482, 0.0466], ["O", "1a", 0.8821, 0.759, 0.7718], ["O", "1a", 0.9079, 0.1786, 0.1735], ["O", "1a", 0.9518, 0.1551, 0.8416]], "relaxed_in": "r²SCAN", "before_relaxation": {"source": "a calculated one from the Materials Project", "space_group": "P1", "cell": {"a": 7.969, "b": 9.924, "c": 10.048, "alpha": 102.62, "beta": 98.76, "gamma": 113.4}, "sites": [["Sr", "1a", 0, 0, 0], ["Sr", "1a", 0.0334, 0.5412, 0.4429], ["Sr", "1a", 0.388, 0.2754, 0.3905], ["Sr", "1a", 0.4318, 0.7364, 0.9335], ["Sr", "1a", 0.5662, 0.1914, 0.0558], ["Sr", "1a", 0.8886, 0.5487, 0.8875], ["Mg", "1a", 0.435, 0.2718, 0.7456], ["Te", "1a", 0.0821, 0.309, 0.662], ["Te", "1a", 0.1518, 0.9492, 0.6304], ["Te", "1a", 0.2185, 0.4204, 0.1157], ["Te", "1a", 0.2707, 0.8507, 0.2508], ["Te", "1a", 0.6539, 0.6474, 0.6325], ["Te", "1a", 0.6943, 0.0721, 0.7439], ["Te", "1a", 0.737, 0.6549, 0.1862], ["Te", "1a", 0.7962, 0.1156, 0.3103], ["O", "1a", 0.0215, 0.7454, 0.2977], ["O", "1a", 0.1204, 0.5193, 0.7475], ["O", "1a", 0.1245, 0.3291, 0.4766], ["O", "1a", 0.1864, 0.7229, 0.0608], ["O", "1a", 0.2268, 0.0133, 0.2152], ["O", "1a", 0.2521, 0.8079, 0.6113], ["O", "1a", 0.28, 0.5344, 0.306], ["O", "1a", 0.286, 0.0835, 0.8206], ["O", "1a", 0.3098, 0.2737, 0.1347], ["O", "1a", 0.3199, 0.1029, 0.5589], ["O", "1a", 0.4342, 0.546, 0.0582], ["O", "1a", 0.553, 0.9611, 0.176], ["O", "1a", 0.5709, 0.4691, 0.6976], ["O", "1a", 0.6161, 0.9718, 0.8792], ["O", "1a", 0.6751, 0.2586, 0.8264], ["O", "1a", 0.7102, 0.2696, 0.3445], ["O", "1a", 0.7189, 0.5615, 0.4763], ["O", "1a", 0.7493, 0.4735, 0.0951], ["O", "1a", 0.776, 0.7489, 0.0405], ["O", "1a", 0.8914, 0.7618, 0.7685], ["O", "1a", 0.904, 0.1733, 0.1649], ["O", "1a", 0.9528, 0.1426, 0.8312]]}}, "values": {"formation_energy_eV_per_atom": -1.931, "energy_above_hull_meV_per_atom": 94, "cohesive_energy_eV_per_atom": 4.45, "band_gap_eV": 2.17, "gap_is_direct": true, "least_direct_gap_eV": 2.17, "density_g_per_cm3": 4.91, "volume_Å3_per_atom": 17.58, "magnetic_order": "none", "formation_energy_with_spin_orbit_eV_per_atom": -1.92, "band_gap_with_spin_orbit_eV": 2.16, "least_direct_gap_with_spin_orbit_eV": 2.16, "dimensions_of_bonding": 3, "is_polar": true, "nearest_neighbours_Å": {"Te–O": 1.84, "Mg–O": 1.99, "Sr–O": 2.42}, "neighbours": {"Sr1": "8 O at 2.48 to 2.98 Å", "Sr2": "9 O (7 at 2.48 to 2.97 and 2 at 3.44 to 3.46 Å)", "Sr3": "8 O at 2.47 to 3.15 Å [1 more O at 3.62 Å]", "Sr4": "7 O (6 at 2.42 to 2.76 and 1 at 3.50 Å) [1 more O at 3.65 Å]", "Sr5": "9 O (8 at 2.54 to 2.80 and 1 at 3.24 Å) [1 more O at 3.86 Å]", "Sr6": "7 O at 2.42 to 2.73 Å", "Mg": "4 O at 1.99 to 2.16 Å and 2 Te at 2.87 and 2.91 Å [1 more Te at 3.29 Å]", "Te1": "2 O at 1.92 and 1.95 Å (100° apart) and 1 Mg at 2.87 Å", "Te2, Te3, Te5, Te6 and Te8": "3 O at 1.84 to 1.93 Å [TeO₃ trigonal pyramid]", "Te4": "4 O (3 at 1.85 to 1.99 and 1 at 2.42 Å) [TeO₃ trigonal pyramid]", "Te7": "4 O at 1.87 to 2.20 Å", "O1": "2 Te at 1.99 and 2.08 Å (135° apart) and 1 Sr at 2.72 Å", "O2 and O5": "1 Te at 1.85 to 1.92 Å and 3 Sr (2 at 2.47 to 2.52 and 1 at 3.24 to 3.44 Å)", "O3, O4, O17 and O20": "1 Te at 1.84 to 1.95 Å and 2 Sr at 2.42 to 2.74 Å", "O6 and O7": "1 Te at 1.84 to 1.85 Å and 2 Sr (1 at 2.57 and 1 at 3.15 to 3.50 Å)", "O8": "1 Te at 1.90 Å, 1 Mg at 2.16 Å and 2 Sr at 2.67 and 2.98 Å", "O9, O14, O16, O18 and O19": "1 Te at 1.87 to 1.88 Å and 3 Sr at 2.42 to 2.97 Å", "O10": "1 Te at 1.93 Å, 1 Mg at 2.00 Å and 1 Sr at 2.67 Å", "O11": "2 Te at 1.92 and 2.20 Å (125° apart) and 1 Sr at 2.49 Å", "O12": "2 Te at 1.92 and 2.42 Å and 2 Sr at 2.60 and 2.77 Å", "O13": "1 Te at 1.90 Å, 1 Mg at 2.03 Å and 2 Sr at 2.62 and 2.99 Å", "O15": "1 Te at 1.91 Å, 1 Mg at 1.99 Å and 2 Sr at 2.52 and 2.63 Å", "O21": "1 Te at 1.86 Å and 2 Sr at 2.55 and 2.80 Å", "O22": "1 Te at 1.85 Å and 1 Sr at 2.48 Å"}, "shortest_distances_of_other_pairs_Å": {"Sr–Te": 3.26, "Sr–Mg": 3.4, "Sr–Sr": 3.79}, "lowest_mixture_of_other_formulas": [{"formula": "Sr3Te4O11", "space_group": "P-1", "share_of_atoms": 0.73, "formation_energy_eV_per_atom": -1.963, "structure_is_from": "the Materials Project"}, {"formula": "Sr2MgTeO6", "space_group": "C2/m", "share_of_atoms": 0.203, "formation_energy_eV_per_atom": -2.548, "structure_is_from": "the Materials Project"}, {"formula": "Mg2Te3O8", "space_group": "C2/c", "share_of_atoms": 0.044, "formation_energy_eV_per_atom": -1.742, "structure_is_from": "the Materials Project"}, {"formula": "Te", "share_of_atoms": 0.024}], "energy_above_that_mixture_meV_per_atom": 94}, "notes_on_the_results": {"notes": ["DFT reaches this structure both by itself and after a learned potential has taken the relaxation's first steps. No distortion of lower symmetry was looked for, except any that an order of spins or orbitals brings, so the crystal may be unstable against one.", "Through its 7 to 9 O, each Sr shares faces with 0 to 3 Sr and 0 to 1 Te, edges with 3 to 4 Sr, 0 to 1 Mg and 1 to 3 Te, and corners with 0 to 4 Sr, 0 to 1 Mg and 3 to 6 Te. Through its 4 O, Mg shares edges with 3 Sr and 1 Te, and corners with 1 Sr and 2 Te. Through its 2 to 4 O, each Te shares a face with 0 to 1 Sr, edges with 0 to 3 Sr and 0 to 1 Mg, and corners with 2 to 5 Sr, 0 to 1 Mg and 0 to 2 Te (Te–O–Te 118 to 135°).", "The formation energy is relative to fcc Sr (ferromagnetic in r²SCAN, unlike the real metal; the moments lower that metal by about 8 meV per Sr atom), hcp Mg, trigonal Te and O₂ molecules.", "Another structure of this formula, one from the Materials Project in space group P1 too but with its atoms arranged differently, lies 11 meV per atom below the crystal. That structure has a formation energy of −1.942 eV per atom and 16.8 Å³ per atom, and is listed with 37 atoms in its primitive cell. On its own mesh of k-points, that structure's gap is 2.1 eV in r²SCAN.", "No moments survive from a start with parallel spins.", "The band gap is direct, at Γ. The valence bands are as high at the zone-boundary point k = (0, 0, 0.5), to within 0.01 eV. Here k is in the reciprocal axes of the conventional cell."]}, "run_times": {"relaxation_and_ground_state": ["The learned potential PET-MAD, first guess at the structure, which DFT may not use (37 atoms): 34 s on 4 vCPUs (AMD EPYC).", "Our DFT code, r²SCAN single point, 4 runs (37 atoms): from 17 s (12 k-points) to 60 s (72 k-points) on 16 vCPUs (Intel Xeon), summing to 2.6 min.", "Our DFT code, r²SCAN relaxation, 2 runs (37 atoms): 45 s (12 k-points, 11 steps) and 81 s (18 k-points, 12 steps) on 16 vCPUs (Intel Xeon).", "Our DFT code, r²SCAN single point with band energies, 2 runs (37 atoms, 18 k-points): 41 s (bands at 15 k-points) and 88 s (bands at 77 k-points) on 16 vCPUs (Intel Xeon).", "Our DFT code, r²SCAN+SOC single point with band energies (37 atoms, 12 k-points, bands at 12 k-points): 91 s on 16 vCPUs (Intel Xeon).", "Together these used 2.3 vCPU-hours."]}}